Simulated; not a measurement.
{"formula": "AgCdInSe3", "space_group": "Cm", "property": "surface energy and band edges", "of": {"face": "(1 1 0)", "terminations": ["half a plane of Ag, with Se at 0.67 Å and Cd at 1.35 Å beneath it as cut", "half a plane of Ag, with Se at 0.68 Å and In at 1.37 Å beneath it as cut"]}, "method": {"name": "r²SCAN+rVV10 on a slab", "program": "dft"}, "notes": ["The cut leaves half of one plane on each side, and a face that ends in a whole plane can have very different values.", "The cut breaks 4.8 Ag–Se (2.61 to 2.66 Å), 2.4 Cd–Se (2.64 Å) and 2.4 In–Se (2.65 Å) bonds per nm², for the two new faces together.", "The slab's two sides differ, so its energy and stress are their means, and any pair of numbers is in the order of the terminations.", "The slab is bare and stoichiometric. A learned potential (PET-OMat) chose its cut.", "The remaining notes are on the crystal's structure and ground state.", "r²SCAN+rVV10 puts Cu's and Ag's filled d levels too high, so such a compound's gap is typically 0.6 to 1.1 eV too narrow, and can close."], "caution": "Some of these results are doubtful; see the notes after them.", "structure": {"cell": {"a": 14.222, "b": 4.262, "c": 6.125, "beta": 115.62}, "sites": [["Ag", "2a", 0, 0, 0], ["Cd", "2a", 0.3344, 0, 0.3319], ["In", "2a", 0.6626, 0, 0.6458], ["Se", "2a", 0.1652, 0, 0.9042], ["Se", "2a", 0.4988, 0, 0.2459], ["Se", "2a", 0.831, 0, 0.5826]], "relaxed_in": "r²SCAN+rVV10", "starting_structure": "a calculated one, made by putting other elements into a structure from the Materials Project or the Crystallography Open Database and relaxing it with the learned potential PET-OMat", "slab": {"atoms": 72, "thickness_A": 24.3, "surface_cell": {"a": 6.13, "b": 13.51, "gamma": 90.1}}}, "values": {"mean_surface_energy_J_per_m2": null, "ionisation_energy_eV": null, "electron_affinity_eV": null}, "ground_state": {"method": "r²SCAN+rVV10", "program": "dft", "energy_above_hull_meV_per_atom": 14, "magnetic_order": "none"}, "notes_on_the_results": {"notes": ["As cut, the slab seems to have an electric field inside, from a polar cut or from charge that passes between its sides, and it wasn't relaxed. Another termination of this face needn't have one. Such a field tilts a slab's levels, and makes its energy depend on its thickness. So its figures are unreliable, and none is given as a value."], "on_the_method": {"known_error": "None applies, since it gives no value."}}, "run_times": {"this_property": ["The learned potential PET-OMat, first guess at the structure, which DFT may not use (6 atoms): 8 s on 4 vCPUs (AMD EPYC).", "The learned potential PET-OMat, screening and relaxations of candidate slabs, 5 runs (at most 128 atoms): from 29 s (1 face) to 3.1 min (15 faces) on 16 vCPUs, summing to 6.4 min.", "r²SCAN+rVV10 relaxation in a fixed cell, 2 runs (8 k-points, cell with vacuum, 5 steps): 32 s (30 atoms) and 82 s (48 atoms) on 16 vCPUs (AMD EPYC).", "r²SCAN+rVV10 single point, 27 runs: from 16 s (18 atoms, 35 k-points, cell with vacuum) to 4.8 min (72 atoms, 36 k-points, cell with vacuum) on 16 vCPUs, summing to 42 min.", "r²SCAN+rVV10 single point, 5 runs (6 atoms): from 22 s (196 k-points) to 38 s (210 k-points) on 4 vCPUs, summing to 2.5 min.", "r²SCAN+rVV10 single point with band energies (48 atoms, 15 k-points, bands at 17 k-points, cell with vacuum): 2.5 min on 16 vCPUs (AMD EPYC).", "r²SCAN+rVV10 single point with band energies (6 atoms, 135 k-points, bands at 1 k-point): 18 s on 4 vCPUs (AMD EPYC).", "HSE06 single point with band energies, 2 runs (6 atoms, 135 k-points): 25 s (bands at 1 k-point) and 30 s (bands at 5 k-points) on 16 vCPUs (AMD EPYC).", "HSE06 single point, 2 runs: 67 s (6 atoms, 135 k-points) and 16 min (30 atoms, 6 k-points, cell with vacuum) on 16 vCPUs (AMD EPYC).", "Together these used 19 vCPU-hours.", "These runs were for 8 cuts of its faces together."]}}